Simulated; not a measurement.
{"formula": "SrHAt", "space_group": "P4/nmm", "property": "band gap", "method": {"name": "HSE06, without phonons or spin–orbit coupling, but for the values that name the coupling", "program": "dft", "known_error": "We have no test against measurement on compounds of At, and in our tests on ten ionic halides to which it gave 4 to 6 eV, HSE06 was 1.1 to 2.6 eV narrower than the measured band gap."}, "notes": ["The change that spin–orbit coupling makes to the gap is from HSE06 made self-consistent with it.", "The remaining notes are on the crystal's structure and ground state.", "Nearly all the compounds of At from which the hull is built are copies of like elements' compounds, so a missing competing phase is likelier than usual.", "Spin–orbit coupling, left out unless a result names it, is strong in At. In our r²SCAN tests it raised four astatides' formation energies by 0.2 eV per At atom, lowered KAtF₄'s by as much, and narrowed the astatides' gaps by up to 0.9 eV."], "values": {"band_gap_eV": 3.64, "gap_type": "indirect", "valence_top_at": "Z", "conduction_bottom_at": "M", "least_direct_gap_eV": 3.88, "least_direct_gap_at": "Z", "band_gap_with_spin_orbit_eV": 2.93, "least_direct_gap_with_spin_orbit_eV": 3.18}, "structure": {"origin_choice": 2, "cell": {"a": 4.338, "c": 8.863}, "sites": [["Sr", "2c", 0.25, 0.25, 0.1434], ["H", "2a", 0.75, 0.25, 0], ["At", "2c", 0.25, 0.25, 0.6717]], "relaxed_in": "r²SCAN+rVV10", "starting_structure": "a guess, made by putting other elements into another crystal's structure, with its cell estimated from like compounds, by learned potentials and a fit to DFT's volumes"}, "ground_state": {"method": "r²SCAN+rVV10", "program": "dft", "energy_above_hull_meV_per_atom": 0, "band_gap_eV": 3.24, "band_gap_with_spin_orbit_eV": 2.61, "magnetic_order": "none"}, "run_times": {"this_property": ["HSE06 single point with band energies (6 atoms, 75 k-points, bands at 3 k-points): 18 s on 16 vCPUs (Intel Xeon).", "HSE06 single point (6 atoms, 32 k-points): 7 s on 16 vCPUs (Intel Xeon).", "HSE06+SOC single point (6 atoms, 32 k-points): 49 s on 16 vCPUs (Intel Xeon).", "Together these used 20 vCPU-minutes."]}}